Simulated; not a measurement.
{"formula": "GeSb4S7", "space_group": "P2_1/m", "property": "point defect", "of": {"defect": "S vacancy", "site": ["S", "2e", 0.5409, 0.25, 0.3172]}, "method": {"name": "HSE06 supercell at one k-point, with the atoms held where r²SCAN+rVV10 left them after a search in PBEsol, and corrected for its size", "program": "VASP 6.6.1, with our DFT code for the band gap and the permittivities, and pydefect 0.10.1 for the correction", "known_error": "Seven anion vacancies' levels were 0.5 eV from measured ones on average."}, "notes": ["Only the nearest neighbours are listed, so longer bonds may be left out.", "The remaining notes are on the crystal's structure and ground state.", "The gap in r²SCAN+rVV10 is typically 20 to 30% too narrow, by our tests."], "caution": "The crystal's structure or ground state is in some doubt; see the notes after the results.", "values": {"host_band_gap_eV": 1.63, "stable_charges": [2, -2], "further_charges_may_be_stable": true, "transition_levels": [{"charges": "+2/-2", "above_valence_band_eV": 1.07, "below_conduction_band_eV": 0.56}]}, "structure": {"cell": {"a": 11.343, "b": 3.814, "c": 13.97, "beta": 104.97}, "sites": [["Ge", "2e", 0.1377, 0.25, 0.2924], ["Sb", "2e", 0.4245, 0.25, 0.8759], ["Sb", "2e", 0.555, 0.25, 0.613], ["Sb", "2e", 0.8378, 0.25, 0.0272], ["Sb", "2e", 0.8479, 0.25, 0.4515], ["S", "2e", 0.0099, 0.25, 0.6088], ["S", "2e", 0.026, 0.25, 0.8923], ["S", "2e", 0.261, 0.25, 0.4617], ["S", "2e", 0.3926, 0.25, 0.0434], ["S", "2e", 0.5409, 0.25, 0.3172], ["S", "2e", 0.7386, 0.25, 0.7524], ["S", "2e", 0.7467, 0.25, 0.1744]], "relaxed_in": "r²SCAN+rVV10", "starting_structure": "a guess, made by putting other elements into another crystal's structure, and relaxing or resizing it with learned potentials"}, "ground_state": {"method": "r²SCAN+rVV10", "program": "our DFT code", "energy_above_hull_meV_per_atom": 25, "magnetic_order": "none"}, "notes_on_the_results": {"notes": ["Charges from +2 to −2 were calculated, in a supercell of 72 atoms whose images lie 11.3 Å apart. There, at one mean-value k-point, away from Γ, VASP relaxed 16 defect structures with PBEsol, and then, with r²SCAN+rVV10, the best at each charge that the defect held. A relaxation stops, often at its first step in the second functional, once it is predicted to gain under 4 meV more in the first or 8 meV in the second, and that gain is counted. One that runs out of steps may have up to 50 meV left. The size correction (after Kumagai and Oba) uses a static permittivity of 11 to 90 by axis. Of three sites it is on the one that is lowest at a charge of +2, by 0.18 and 0.22 eV in PBEsol. Its other charges were started only there, and on another site its levels may differ. Of the seven sites that S has, only three were calculated.", "VASP then ran HSE06 on five of the defect's structures and on the perfect cell, with the atoms held. Those are the states that were stable in r²SCAN or might become so, and the hybrid hasn't tested any other charge. The valence-band top is the perfect cell's highest level, moved by r²SCAN's step from its k-point to the true top, and the gap of 1.6 eV is HSE06's by our DFT code. These values leave out spin–orbit coupling, which narrows the ground state's gap by 0.03 eV.", "As the Fermi level rises through the gap, the defect's charge goes from +2 to −2. (+2/−2) lies 1.07 eV above the valence-band top and 0.56 eV below the conduction-band bottom. It takes more than one electron at once (negative U), and there the charge +1 lies 0.05 eV higher, 0 lies 0.11 eV higher and −1 lies 0.16 eV higher.", "Counting from the valence-band top, the study from r²SCAN+rVV10's energies, in the same gap, has (+2/0) at 0.93 eV; (0/−2) at 0.96 eV.", "At a charge of +2, its 2 nearest Sb (at first 2.51 Å away) move about 0.3 Å outwards. At a charge of −2, one Sb atom nearby moves 1.2 Å towards the site, and then has 1 S at 2.52 Å and 1 Sb at 2.99 Å.", "The remaining notes are on the crystal's structure and ground state.", "Learned potentials relaxed some other structures of this formula and put them higher, and DFT didn't calculate them, so one may still be lower."]}, "run_times": {"this_property": ["Our DFT code, r²SCAN single point (24 atoms, 18 k-points): 16 s on 4 vCPUs (AMD EPYC).", "Our DFT code, r²SCAN single point (24 atoms, 72 k-points): 10 s on 16 vCPUs (AMD EPYC).", "Our DFT code, r²SCAN single point with band energies, 3 runs (24 atoms): from 12 s (42 k-points, bands at 4 k-points) to 15 s (18 k-points, bands at 26 k-points) on 16 vCPUs (AMD EPYC), summing to 42 s.", "Our DFT code, HSE06 single point with band energies (24 atoms, 30 k-points, bands at 4 k-points): 5.1 min on 32 vCPUs (AMD EPYC).", "Our DFT code, r²SCAN DFPT Γ-point phonons, permittivity and Born charges with their ground state (24 atoms, 42 k-points, further k-points of its own for the field's response): 3.6 min on 16 vCPUs (AMD EPYC).", "Our DFT code, r²SCAN DFPT Γ-point phonons with their ground state (24 atoms, 160 k-points): 11 min on 16 vCPUs (AMD EPYC).", "pydefect, finite-size charge corrections, 20 runs: 2 to 3 s each on 4 vCPUs, summing to 57 s.", "Its runs, timed or not, include those on the perfect crystal, and the semilocal search for the defect's structures."]}}